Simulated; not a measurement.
{"property": "hyperfine couplings of a paramagnetic defect, as ESR and ENDOR would see them", "host": "wurtzite GaN", "formula": "GaN", "defect": "Cr on a site of Ga", "symbol": "Cr_Ga", "charge": -1, "spin_S": "2", "method": "Every coupling is calculated by DFT, and not measured, in the plane-wave PAW program VASP 6.6.1 (a patched build), with the tensors as in Szász, Hornos, Marsman and Gali (Phys. Rev. B 88, 075202). Each is under its method's name: the screened hybrid HSE06; DD-PBE0, an unscreened hybrid with a share of 1/ε∞ = 0.184 of exact exchange (with ε∞ from r²SCAN in our DFT code); the meta-GGA r²SCAN; or the GGA PBEsol. With less exact exchange a trapped carrier tends to spread further. The cell has 156 sites, on r²SCAN's lattice from our DFT code, with one mean-value k-point, a cutoff of 405 eV and the PAW files Cr_pv, Ga_d_GW and N. The starting structure and the spin came from an earlier search over sites, shapes and spins, in r²SCAN and HSE06 in our DFT code. HSE06 relaxed it at that spin, aiming at forces under 0.05 eV/Å. Each method was then made self-consistent at that one structure and spin, from HSE06's orbitals. To show the one k-point's error, which is probably smaller in the hybrids, PBEsol was also run on a 2×2×2 Monkhorst–Pack mesh. The contact term includes VASP's perturbative term for the core's polarisation at Cr and N, which VASP finds with a GGA's potential in every method. It leaves out the frozen core's polarisation at Ga. No zero-field splitting is given, since this method can't give one for spins on heavier atoms or on separate anions. The calculation is scalar-relativistic, with no spin–orbit coupling, and so has no g shift and no orbital term. It has no vibrations either. Nuclear spins, moments and abundances are from EasySpin's table, after Stone (IAEA INDC(NDS)-0658 and 0650).", "lab_check": "For transition-metal guests' own nuclei, the method missed its check against 28 measured couplings: HSE06's median error in a coupling's size was 39%, with 8 within 30%. DD-PBE0's was 39%, r²SCAN's 51% and PBEsol's 48%. Even the 16 d³ and d⁵ ions of V to Fe, which have little orbital moment, were all too small in size in HSE06, by 30 to 57%. The 5 d⁷ and d⁸ ions of Co, Ni and Cu, whose orbital term is left out, were all too large, by 15 to 216%. For nuclei other than transition-metal guests' own, the method passed its check against 73 measured couplings of 45 centres: HSE06's median error in a coupling's size was 7%, with 65 within 30%. DD-PBE0's was 7%, r²SCAN's 10% and PBEsol's 19%. HSE06's median error in 16 measured quadrupole couplings' sizes was 8%, and 58 of 71 centres had the point group of their source's model. Signs weren't checked, and many of the measured values were read from abstracts or from others' tables. Another 8 measured centres have no finished calculation.", "known_error": "In tests in HSE06 on a few centres, the largest coupling of the atom with the most spin changed by up to 7% in a cell twice as large (5 centres, in SiC, AlN, Si₃N₄ and HfO₂), by up to 3% with a higher cutoff and finer grids (9 centres), and by under 1% when relaxed further (10). In the first two of those tests, weaker couplings changed by up to 11% and 6%. All of those were at the Γ point. For five more centres in smaller cells of InGaZnO₄, In₂O₃ and ZnO, three of them at a mean-value point, the higher cutoff and finer grids changed none by over 4%. In narrower gaps the spin reaches further, and the errors are larger: for Se⁺ in Si, in PBEsol, 512 sites on a mesh changed the nearest Si's coupling by about 20%, and a weaker one by over a factor of two. Each PAW file was tested on a few small radicals or free ions, against all-electron X2C in PySCF in the same functional, with the coupling's operator by our own code. Each isotope below has VASP's error in a for the worst test with s-like spin, and for the worst with pure p or d spin, whose a comes from polarisation alone, where there was such a test. Those errors are percentages of the all-electron HSE06 value, and a positive one lies on the side away from zero. With p or d spin, much of r²SCAN's and PBEsol's difference from HSE06 in a is this error in the core's treatment, so b and the atoms' spins compare the functionals more fairly. The field gradients weren't tested in that way. Quadrupole couplings of B, Zn, Ga, Ge and In may be somewhat off. Searching 47 defects again, with three times the random moves, found a state that was over 0.1 eV lower at 5 of their 154 stable charges (3%), all in oxides.", "definitions": "Couplings are for H = S·A·I, with the state's whole spin S, and include the sign of the isotope's magnetic moment. The isotropic part a is the contact term. The axial part b is half of the dipolar principal value of largest size, so an axial tensor has a + 2b along its axis and a − b across it. At g = 2, 28.0 MHz splits a line by 1 mT. Vzz is the electric field gradient's principal value of largest size, and η is |Vxx − Vyy|/|Vzz|. In the methods other than HSE06, b and Vzz are from the principal values whose axes lie nearest to HSE06's. An atom's spin is the net spin, in electrons, of all the space that is nearer to it than to any other atom, so a vacancy's is shared among its neighbours. The parts by angular momentum are those within its PAW sphere, which misses much of a diffuse orbital and can take in some of a neighbour's. Places are in Å from the defect's middle. They and the axes are in the Cartesian frame of the primitive cell below. A small v is a vacancy.", "notes": ["Spin lies in the d shell of Cr. Except in high-spin d⁵ and octahedral d³, the missing orbital term can change its couplings by up to a factor of three, or even their sign."], "structure_in_HSE06": {"in_words": "One Cr lies on a 4-fold site of Ga, with 4 N at 2.02 to 2.10 Å.", "atoms_as_element_x_y_z_spin": ["Cr 0.00 0.00 0.00 3.61", "N 0.00 -0.01 2.02 0.03", "N 0.01 1.97 -0.67 0.05", "N -1.71 -1.00 -0.67 0.05", "N 1.72 -1.00 -0.67 0.05"]}, "spin_on_all_atoms_by_element": {"HSE06": {"Cr": 3.61, "Ga": 0.15, "N": 0.23}, "DD-PBE0": {"Cr": 3.58, "Ga": 0.17, "N": 0.25}, "r²SCAN": {"Cr": 3.54, "Ga": 0.19, "N": 0.27}, "PBEsol": {"Cr": 3.41, "Ga": 0.25, "N": 0.34}, "PBEsol on the mesh": {"Cr": 3.41, "Ga": 0.25, "N": 0.34}}, "isotopes": {"⁵³Cr": {"I": "3/2", "γ/2π_MHz/T": -2.411, "Q_barn": -0.15, "natural_abundance_percent": 9.501, "tests_on_radicals": {"with pure d spin": {"all_electron_a_in_HSE06_MHz": 62.9, "VASP's_error_percent": {"HSE06": 1, "r²SCAN": 27, "PBEsol": 7}}}}, "⁶⁹Ga": {"I": "3/2", "γ/2π_MHz/T": 10.248, "Q_barn": 0.171, "natural_abundance_percent": 60.108, "tests_on_radicals": {"with s-like spin": {"all_electron_a_in_HSE06_MHz": 1783, "VASP's_error_percent": {"HSE06": -1, "r²SCAN": -3, "PBEsol": 0}}, "with pure p spin": {"all_electron_a_in_HSE06_MHz": -310, "VASP's_error_percent": {"HSE06": 22, "r²SCAN": 31, "PBEsol": 5}}, "VASP's_error_in_b_in_HSE06_percent": -2}}, "¹⁴N": {"I": "1", "γ/2π_MHz/T": 3.078, "Q_barn": 0.02044, "natural_abundance_percent": 99.632, "tests_on_radicals": {"with s-like spin": {"all_electron_a_in_HSE06_MHz": 127, "VASP's_error_percent": {"HSE06": 2, "r²SCAN": 13, "PBEsol": 5}}, "with pure p spin": {"all_electron_a_in_HSE06_MHz": 26.2, "VASP's_error_percent": {"HSE06": 6, "r²SCAN": 67, "PBEsol": 22}}, "VASP's_error_in_b_in_HSE06_percent": 3}}}, "about_the_shells": "No symmetry was imposed on the runs. The approximate point group has those of the crystal's operations that keep the nearby atoms within 0.07 Å (0.2 Å in a flexible network, if its bonds match), and the main spins and their couplings within 15%, in HSE06 or on a mesh if one was run. Spins and tensors are averaged over it, since the supercell and its k-point often have less symmetry than the defect. Where they split like nuclei by more than that, the group found is too low. A shell is the nuclei of one element that lie about as far from the defect's middle and whose principal values match within about 5% of the largest, by symmetry or by chance. Its values are their mean, and its place, neighbours and axis are those of one of them. Only the defect's own atoms, those with the most spin and the most strongly coupled are given, and none that lies nearly as close to the defect's image in the next cell. The values are for one frozen structure, whose spin can be gathered on fewer atoms than ESR finds. A real centre that hops or tunnels between like distortions shows their average, and one on another of the host's sites may differ.", "approximate_point_group": "C3v", "shells": [{"nucleus": "⁵³Cr", "count": 1, "role": "the defect's own and the one with the most spin in HSE06", "place_Å": "0.00 0.00 0.00", "neighbours": "4 N at 2.02 to 2.10 Å", "spin_on_each_atom": {"HSE06": 3.614, "DD-PBE0": 3.582, "r²SCAN": 3.539, "PBEsol": 3.411, "PBEsol on the mesh": 3.412}, "spin_in_its_sphere_in_HSE06": {"s": 0.031, "p": 0.059, "d": 3.404}, "isotropic_a_MHz": {"HSE06": 22.1, "DD-PBE0": 21.3, "r²SCAN": 16.1, "PBEsol": 17.9, "PBEsol on the mesh": 18.0}, "core's_part_of_a_in_HSE06_MHz": 49.0, "axial_b_MHz": {"HSE06": 6.67, "DD-PBE0": 6.53, "r²SCAN": 6.34, "PBEsol": 5.61, "PBEsol on the mesh": 5.53}, "principal_values_in_HSE06_MHz": [35.5, 15.5, 15.5], "axis_of_b_in_HSE06": "0.00 0.00 1.00", "quadrupole_coupling_eQVzz/h_MHz": {"HSE06": -47.1, "DD-PBE0": -46.1, "r²SCAN": -45.2, "PBEsol": -39.2, "PBEsol on the mesh": -38.6}, "η_in_HSE06": 0.0}, {"nucleus": "⁶⁹Ga", "count": 3, "place_Å": "1.59 -0.92 2.58", "from_the_nearest_atom_with_the_most_spin_Å": 3.17, "neighbours": "4 N at 1.92 to 1.97 Å", "spin_on_each_atom": {"HSE06": 0.01, "DD-PBE0": 0.011, "r²SCAN": 0.012, "PBEsol": 0.014, "PBEsol on the mesh": 0.014}, "spin_in_its_sphere_in_HSE06": {"s": 0.004, "p": 0.005, "d": 0.001}, "isotropic_a_MHz": {"HSE06": 20.4, "DD-PBE0": 22.0, "r²SCAN": 26.8, "PBEsol": 29.4, "PBEsol on the mesh": 28.7}, "axial_b_MHz": {"HSE06": 0.88, "DD-PBE0": 0.89, "r²SCAN": 0.89, "PBEsol": 0.86, "PBEsol on the mesh": 0.86}, "principal_values_in_HSE06_MHz": [22.2, 19.7, 19.3], "axis_of_b_in_HSE06": "0.82 -0.47 0.32", "quadrupole_coupling_eQVzz/h_MHz": {"HSE06": -10.6, "DD-PBE0": -10.3, "r²SCAN": -9.67, "PBEsol": -8.67, "PBEsol on the mesh": -8.75}, "η_in_HSE06": 0.5}, {"nucleus": "⁶⁹Ga", "count": 6, "place_Å": "3.20 -0.02 -0.01", "from_the_nearest_atom_with_the_most_spin_Å": 3.2, "neighbours": "4 N at 1.89 to 1.96 Å", "spin_on_each_atom": {"HSE06": 0.016, "DD-PBE0": 0.017, "r²SCAN": 0.018, "PBEsol": 0.022, "PBEsol on the mesh": 0.022}, "spin_in_its_sphere_in_HSE06": {"s": 0.003, "p": 0.004, "d": 0.004}, "isotropic_a_MHz": {"HSE06": 14.3, "DD-PBE0": 15.5, "r²SCAN": 19.0, "PBEsol": 21.7, "PBEsol on the mesh": 20.7}, "axial_b_MHz": {"HSE06": -0.67, "DD-PBE0": -0.7, "r²SCAN": -0.72, "PBEsol": -0.79, "PBEsol on the mesh": -0.79}, "principal_values_in_HSE06_MHz": [15.3, 14.6, 12.9], "axis_of_b_in_HSE06": "-0.06 -0.59 0.80", "quadrupole_coupling_eQVzz/h_MHz": {"HSE06": -14.3, "DD-PBE0": -14.1, "r²SCAN": -13.5, "PBEsol": -12.6, "PBEsol on the mesh": -12.7}, "η_in_HSE06": 0.2}, {"nucleus": "⁶⁹Ga", "count": 3, "place_Å": "1.62 -0.94 -2.58", "from_the_nearest_atom_with_the_most_spin_Å": 3.19, "neighbours": "4 N at 1.91 to 1.96 Å", "spin_on_each_atom": {"HSE06": 0.004, "DD-PBE0": 0.004, "r²SCAN": 0.005, "PBEsol": 0.006, "PBEsol on the mesh": 0.006}, "spin_in_its_sphere_in_HSE06": {"s": 0.001, "p": 0.001, "d": 0.001}, "isotropic_a_MHz": {"HSE06": 7.09, "DD-PBE0": 7.65, "r²SCAN": 9.34, "PBEsol": 10.3, "PBEsol on the mesh": 11.0}, "axial_b_MHz": {"HSE06": 0.62, "DD-PBE0": 0.61, "r²SCAN": 0.58, "PBEsol": 0.56, "PBEsol on the mesh": 0.56}, "principal_values_in_HSE06_MHz": [8.34, 6.55, 6.38], "axis_of_b_in_HSE06": "-0.45 0.26 0.85", "quadrupole_coupling_eQVzz/h_MHz": {"HSE06": -9.16, "DD-PBE0": -8.93, "r²SCAN": -8.27, "PBEsol": -7.61, "PBEsol on the mesh": -7.62}, "η_in_HSE06": 0.15}, {"nucleus": "¹⁴N", "count": 1, "place_Å": "0.00 -0.01 2.02", "from_the_nearest_atom_with_the_most_spin_Å": 2.02, "neighbours": "3 Ga at 1.92 Å and 1 Cr at 2.02 Å", "spin_on_each_atom": {"HSE06": 0.027, "DD-PBE0": 0.027, "r²SCAN": 0.019, "PBEsol": 0.022, "PBEsol on the mesh": 0.024}, "spin_in_its_sphere_in_HSE06": {"s": -0.005, "p": -0.018}, "isotropic_a_MHz": {"HSE06": -3.09, "DD-PBE0": -3.01, "r²SCAN": -2.28, "PBEsol": -2.76, "PBEsol on the mesh": -2.79}, "core's_part_of_a_in_HSE06_MHz": 0.26, "axial_b_MHz": {"HSE06": -0.32, "DD-PBE0": -0.36, "r²SCAN": -0.45, "PBEsol": -0.51, "PBEsol on the mesh": -0.51}, "principal_values_in_HSE06_MHz": [-3.73, -2.78, -2.78], "axis_of_b_in_HSE06": "0.00 0.00 1.00", "quadrupole_coupling_eQVzz/h_MHz": {"HSE06": -1.12, "DD-PBE0": -1.05, "r²SCAN": -0.94, "PBEsol": -0.72, "PBEsol on the mesh": -0.71}, "η_in_HSE06": 0.0}, {"nucleus": "¹⁴N", "count": 6, "place_Å": "4.82 -0.93 -0.64", "from_the_nearest_atom_with_the_most_spin_Å": 4.95, "neighbours": "4 Ga at 1.93 to 1.96 Å", "spin_on_each_atom": {"HSE06": 0.005, "DD-PBE0": 0.005, "r²SCAN": 0.006, "PBEsol": 0.008, "PBEsol on the mesh": 0.008}, "spin_in_its_sphere_in_HSE06": {"s": 0.001, "p": 0.002}, "isotropic_a_MHz": {"HSE06": 0.97, "DD-PBE0": 1.11, "r²SCAN": 1.58, "PBEsol": 2.16, "PBEsol on the mesh": 1.99}, "core's_part_of_a_in_HSE06_MHz": -0.03, "axial_b_MHz": {"HSE06": 0.09, "DD-PBE0": 0.09, "r²SCAN": 0.09, "PBEsol": 0.08, "PBEsol on the mesh": 0.09}, "principal_values_in_HSE06_MHz": [1.14, 0.89, 0.88], "axis_of_b_in_HSE06": "0.96 -0.20 -0.17", "quadrupole_coupling_eQVzz/h_MHz": {"HSE06": -0.3, "DD-PBE0": -0.3, "r²SCAN": -0.29, "PBEsol": -0.25, "PBEsol on the mesh": -0.26}, "η_in_HSE06": 0.18}, {"nucleus": "¹⁴N", "count": 3, "place_Å": "1.72 -1.00 -0.67", "from_the_nearest_atom_with_the_most_spin_Å": 2.1, "neighbours": "3 Ga at 1.89 to 1.91 Å and 1 Cr at 2.10 Å", "spin_on_each_atom": {"HSE06": 0.047, "DD-PBE0": 0.05, "r²SCAN": 0.051, "PBEsol": 0.055, "PBEsol on the mesh": 0.056}, "isotropic_a_MHz": {"HSE06": -0.15, "DD-PBE0": -0.11, "r²SCAN": 0.84, "PBEsol": -0.02, "PBEsol on the mesh": -0.03}, "core's_part_of_a_in_HSE06_MHz": -0.05, "axial_b_MHz": {"HSE06": -0.33, "DD-PBE0": -0.34, "r²SCAN": -0.35, "PBEsol": -0.34, "PBEsol on the mesh": -0.35}, "principal_values_in_HSE06_MHz": [-0.81, 0.31, 0.04], "axis_of_b_in_HSE06": "-0.10 0.06 0.99", "quadrupole_coupling_eQVzz/h_MHz": {"HSE06": -1.67, "DD-PBE0": -1.64, "r²SCAN": -1.59, "PBEsol": -1.42, "PBEsol on the mesh": -1.43}, "η_in_HSE06": 0.24}], "agreement_between_methods": {"about": "Each is against HSE06. The overlap is 1 − Σ|s − s′|/Σ(|s| + |s′|) over all atoms, and is 1 where their spins are the same. The counts and the mean are over the shells above that have a principal value of 5 MHz or more in HSE06, and the mean is of the changes' sizes, in the principal value whose axis lies nearest to that of HSE06's largest.", "DD-PBE0": {"overlap_of_the_atoms'_spins": 0.99, "shells_with_the_same_sign_of_a": "4 of 4", "same_strongest_shell": true, "mean_change_in_the_largest_principal_value_percent": 6}, "r²SCAN": {"overlap_of_the_atoms'_spins": 0.98, "shells_with_the_same_sign_of_a": "4 of 4", "same_strongest_shell": true, "mean_change_in_the_largest_principal_value_percent": 26}, "PBEsol": {"overlap_of_the_atoms'_spins": 0.95, "shells_with_the_same_sign_of_a": "4 of 4", "same_strongest_shell": false, "mean_change_in_the_largest_principal_value_percent": 36}}, "host_crystal": {"space_group": "P6_3mc", "primitive_cell_Å": ["3.1839 0.0000 0.0000", "-1.5920 2.7574 0.0000", "0.0000 0.0000 5.1846"], "supercell_matrix": [[3, -1, 1], [-2, -3, 2], [1, -2, -2]], "nearest_image_Å": 12.6}, "run_times": ["a rough start in PBEsol or PBEsol+U, an HSE06 relaxation, and the couplings in HSE06 and then in the three other methods, and in PBEsol on a mesh, in VASP (156 atoms): 19,131 s on 32 vCPUs (AMD EPYC)."]}